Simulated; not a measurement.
{"formula": "NiGa3", "space_group": "Cmcm", "property": "plasma frequency and Fermi velocity", "method": {"name": "r²SCAN", "program": "The DFT code and BoltzTraP2 26.3.1", "known_error": "In our tests on 28 metals, its plasma frequencies missed the measured ones by 13% in the median and were mostly too high, most of all in the magnets Fe and FeSn, at 1.7 and 2.6 times the measured."}, "notes": ["BoltzTraP2 interpolated the bands from 728 irreducible k-points. The sums over the Fermi surface are at 300 K, without spin–orbit coupling. The plasma frequency is Drude's, unscreened. All electrons are taken to have one mean free path λ, which isn't calculated. Correlations that make electrons heavier are left out."], "caution": "The crystal's structure or ground state is in some doubt; see the notes after the results.", "structure": {"cell": {"a": 3.622, "b": 8.513, "c": 7.647}, "sites": [["Ni", "4c", 0, 0.2173, 0.25], ["Ga", "4c", 0, 0.9322, 0.25], ["Ga", "8f", 0, 0.3564, 0.5448]], "relaxed_in": "r²SCAN", "starting_structure": "a calculated one from the Alexandria database"}, "values": {"plasma_frequency_eV": 5.92, "rms_fermi_velocity_1e5_m_per_s": 8.97, "resistivity_times_mean_free_path_1e-16_ohm_m2": 13.1, "lowest_plasma_frequency_eV": 5.41, "highest_plasma_frequency_eV": 6.56, "resistivity_times_mean_free_path_along_best_axis_1e-16_ohm_m2": 10.6, "resistivity_times_mean_free_path_along_worst_axis_1e-16_ohm_m2": 15.1}, "ground_state": {"method": "r²SCAN", "program": "dft", "energy_above_hull_meV_per_atom": 84, "magnetic_order": "none"}, "notes_on_the_results": {"notes": ["The plasma frequency is 6.56 eV along a, 5.75 along c and 5.41 along b, with a root mean square of 5.92. On their own k-mesh, these sums have 0.25 states per eV and atom at the Fermi level.", "The resistivity times λ is 10.6 × 10⁻¹⁶ Ω m² along a, 14.7 along b and 15.1 along c, with a harmonic mean of 13.1.", "The remaining notes are on the crystal's structure and ground state.", "Another structure of this formula, one built by analogy with a form of NiAl₃, in space group Pnma, lies 14 meV per atom below the crystal."]}, "run_times": {"this_property": ["r²SCAN single point with band energies (8 atoms, 432 k-points, bands at 124 k-points): 18 s on 4 vCPUs (AMD EPYC).", "r²SCAN single point with band energies, 4 runs (8 atoms, 432 k-points): from 9 s (bands at 333 k-points) to 14 s (bands at 728 k-points) on 16 vCPUs (AMD EPYC), summing to 48 s.", "BoltzTraP2, band interpolation and Boltzmann transport, 3 runs (8 atoms, 6 bands): from 10 s (124 irreducible k-points) to 13 s (728 irreducible k-points) on 4 vCPUs (AMD EPYC), summing to 33 s.", "Together these used 16 vCPU-minutes."]}}